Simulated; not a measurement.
{"material": "amorphous SiO₂/largely crystalline HfO₂ with an oxide layer of 75% Ti and 25% Y", "family": "dipole layers between amorphous silica and largely crystalline hafnia", "design": {"dopant": "Ti", "codopant": "Y", "share": 25}, "added_cations_1e14_per_cm2": {"Ti": 5.44, "Y": 1.81}, "method": "Learned potentials made this structure. NEP89 quenched the two films, and PET-MAD relaxed them, and then, with every mass set to 25 u, melted the middle of the stack at 5000 K, held it at 3200 K for 4.5 ps, cooled it to 1400 K in 9 ps and then to 100 K, and relaxed it. r²SCAN at 500 eV (PAW, Γ point, dipole correction) then relaxed it for up to 12 steps, towards 0.12 eV/Å. Atoms tagged 0 stayed where the potentials put them, and those tagged 2 moved as one body. The undoped stacks' and crystalline oxides' values were calculated beforehand in the DFT code, with the same PAW files. A threshold shift is the vacuum step of a blank, which is the same stack with a layer of HfO₂, less this stack's.", "check_against_measurements": "This method missed its check: for six elements, differences between mean shifts were 0.32 V off, where 0.25 was allowed and predicting no change gives 0.44. That supports a large change's direction, and not its size. The other quantities are unchecked. Measured with Ti alone, in other stacks: about +0.25 V for 1 nm of its oxide (Maeng et al., Applied Physics Letters 96, 082905, 2010). Measured with Y alone, in other stacks: −0.14 V for 0.1 nm of its oxide, and −0.22 V for 0.7 nm (Zheng et al., IEEE Transactions on Electron Devices, 2022).", "limits": "There is no silicon channel, gate metal or fixed charge, and the layer was put at the interface by hand. The potentials have no explicit long-range electrostatics. PET-MAD's energies favour large dipoles more than r²SCAN's do, so it probably exaggerates differences between layers. The slab's free faces can set its gap. The melt's height is fixed by an assumed volume for each oxide, which the added thickness mostly repeats.", "note": "This is one small glass. Its step scatters from glass to glass by 0.6 to 1.2 V, depending on the layer, so only the mean of many is a prediction. A state's shares are as the DFT code divides it among the atoms, and another division would give other shares.", "zero_of_the_shifts": "The blank only adds HfO₂ to HfO₂, which should shift nothing, yet its vacuum step lies 0.26 ± 0.05 V from that of the stack with no layer, for an unknown cause. So the zero of these shifts is unsure by about that much, and those from the blank were mostly more negative than the measured ones. This layer's mean shift is negative from the blank and positive from the stack with no layer, so the calculation doesn't show which way it moves a threshold.", "threshold_shift_of_all_cells_V": {"mean": -0.105, "standard_error": 0.063, "cells": 127, "mean_from_the_stack_with_no_layer": 0.158}, "r2SCAN": {"vacuum_step_hafnia_less_silica_eV": -0.821, "slab_gap_eV": 3.002, "highest_filled_state_shares": {"O": 0.95, "Si": 0.01, "Hf": 0.04, "Ti": 0.01, "Y": 0.0}, "lowest_empty_state_shares": {"O": 0.22, "Si": 0.01, "Hf": 0.03, "Ti": 0.75, "Y": 0.0}, "threshold_shift_V": -0.772, "largest_force_left_eV_per_angstrom": 0.097, "dopants": {"Ti": {"effective_coordination_number": 4.13, "oxygen_bond_angstrom": 1.85, "share_of_its_oxygens_on_Si": 0.22, "share_of_its_oxygens_on_Hf": 0.57}, "Y": {"effective_coordination_number": 5.63, "oxygen_bond_angstrom": 2.251, "share_of_its_oxygens_on_Si": 0.0, "share_of_its_oxygens_on_Hf": 0.75}}, "Si_O_Si_bridges": 44, "oxygens_on_one_Si": 8, "O_O_bonds": 0}, "structure_from_the_learned_potentials": {"cell_angstrom": [10.5, 10.5, 29.0], "elements": "O O O Si O O Si O O Si Si Si O O Si Si O Si O Si O Si Si Si O O Si O Si O O O Si Si O O Si O O Si O O Si O O O O O O O O O O Si O Si Si O O Si O O O O O O O O Si O O O O O O O Hf Hf Hf Hf Hf Hf O Hf O Hf O O O O Hf O Hf O O O Hf O O Hf O O O O O O Hf Hf O O O O Hf Hf O O O O O O O O O O Hf O O O O O Hf Hf Hf Hf O Hf O Hf O O O O O Hf O O O O O Ti O Ti O O O Ti O Y O O Ti O Ti Y O Ti O", "tags": "10010000100000111011110111110010001010000100001011110011000110000111010121122221211111121222112222112211111121212121211121222121221122221212122111111111111111111111111", "positions_angstrom": [[9.186, 9.236, 13.178], [1.394, 6.51, 7.43], [8.62, 4.161, 5.172], [0.51, 6.665, 11.048], [8.257, 10.079, 8.712], [5.277, 7.773, 5.644], [3.845, 8.242, 6.212], [9.301, 0.424, 6.611], [5.027, 8.347, 10.181], [4.896, 7.31, 8.923], [1.675, 0.043, 8.798], [8.517, 4.153, 8.3], [9.757, 8.275, 7.344], [2.667, 0.768, 7.761], [8.285, 9.564, 10.26], [6.79, 1.776, 11.175], [5.332, 1.894, 11.922], [6.628, 7.547, 6.498], [4.246, 5.952, 9.627], [2.463, 0.114, 11.865], [3.913, 2.332, 9.805], [1.07, 6.292, 15.491], [4.367, 3.67, 6.215], [4.686, 8.35, 11.801], [9.81, 9.774, 10.773], [9.614, 6.027, 11.586], [8.201, 6.259, 10.773], [0.809, 7.957, 11.956], [2.022, 5.938, 6.047], [6.277, 7.185, 8.065], [7.974, 7.91, 10.451], [3.202, 4.806, 6.081], [3.911, 0.792, 6.75], [8.727, 9.536, 7.262], [6.498, 2.36, 9.652], [3.847, 7.892, 7.816], [10.448, 9.316, 12.21], [3.892, 2.138, 5.792], [4.679, 3.568, 7.804], [0.535, 7.675, 8.15], [0.061, 2.708, 6.341], [7.605, 2.849, 12.104], [7.195, 4.681, 5.843], [7.486, 8.92, 6.43], [1.434, 8.998, 8.394], [0.747, 5.16, 5.33], [8.053, 4.882, 14.23], [3.81, 9.864, 5.97], [0.073, 7.07, 9.551], [7.357, 0.218, 11.062], [5.997, 8.564, 12.69], [1.096, 10.357, 12.702], [7.202, 4.192, 7.381], [10.064, 4.243, 5.992], [7.006, 5.721, 11.764], [3.475, 5.696, 11.056], [5.148, 2.332, 8.733], [7.341, 6.294, 5.782], [0.371, 0.977, 8.597], [3.944, 2.546, 11.394], [2.198, 0.008, 10.29], [2.702, 7.331, 5.458], [9.688, 4.899, 7.443], [8.979, 2.593, 8.417], [5.714, 4.137, 5.365], [1.851, 5.754, 10.965], [3.756, 4.179, 11.733], [8.236, 5.148, 9.563], [9.943, 1.676, 7.465], [3.996, 6.859, 12.07], [5.21, 1.019, 7.746], [3.628, 9.536, 12.182], [9.975, 0.807, 23.828], [1.259, 4.758, 18.298], [10.128, 1.898, 19.563], [1.226, 3.2, 21.812], [2.979, 4.618, 22.293], [1.226, 1.955, 23.399], [8.232, 7.2, 23.403], [9.979, 5.715, 18.507], [6.478, 4.619, 22.292], [8.306, 2.974, 19.662], [6.59, 1.748, 20.073], [8.187, 8.173, 19.744], [2.64, 2.685, 14.607], [0.777, 9.045, 16.401], [8.336, 4.382, 18.218], [8.237, 8.449, 21.82], [2.232, 6.7, 16.557], [1.228, 5.728, 22.012], [9.979, 9.864, 22.306], [1.23, 8.45, 21.819], [1.382, 3.13, 19.566], [9.911, 7.014, 20.065], [9.982, 8.496, 23.782], [2.977, 8.498, 23.776], [8.227, 1.953, 23.398], [2.976, 3.25, 23.768], [2.116, 0.027, 15.985], [6.539, 5.639, 18.553], [9.976, 3.249, 23.773], [4.727, 0.48, 22.009], [9.851, 9.594, 20.178], [4.968, 9.568, 18.239], [7.708, 7.85, 15.021], [1.127, 9.948, 18.364], [4.66, 8.213, 19.661], [3.174, 5.592, 18.041], [4.729, 5.732, 22.004], [7.174, 0.124, 14.561], [6.475, 3.249, 23.763], [2.724, 7.116, 19.386], [2.976, 9.866, 22.302], [8.289, 6.213, 15.769], [2.982, 6.055, 23.821], [6.517, 4.312, 20.139], [8.23, 0.476, 22.013], [10.006, 4.331, 20.153], [5.052, 1.545, 18.166], [9.773, 10.295, 16.486], [2.977, 0.81, 23.824], [8.191, 6.848, 17.923], [1.225, 0.478, 22.015], [4.725, 3.206, 21.809], [6.477, 9.867, 22.301], [6.543, 5.491, 16.406], [6.479, 6.056, 23.82], [6.516, 7.071, 19.997], [8.233, 3.2, 21.811], [8.23, 5.729, 22.009], [9.67, 0.24, 18.5], [4.796, 2.911, 19.693], [4.726, 1.955, 23.393], [4.73, 7.202, 23.399], [9.978, 6.054, 23.825], [9.979, 4.615, 22.297], [6.409, 9.605, 20.248], [1.229, 7.201, 23.404], [4.849, 6.752, 18.183], [6.48, 8.498, 23.773], [2.998, 9.513, 20.15], [4.728, 8.454, 21.817], [6.475, 0.809, 23.822], [1.15, 8.34, 19.691], [5.0, 4.193, 18.036], [6.526, 2.681, 15.85], [2.811, 1.681, 12.128], [8.064, 1.549, 18.017], [3.152, 4.403, 19.978], [5.512, 4.03, 16.064], [7.953, 9.624, 18.359], [6.907, 4.373, 13.015], [5.247, 4.329, 14.05], [1.717, 2.213, 17.594], [0.461, 7.706, 14.957], [3.222, 4.31, 14.328], [10.213, 5.615, 16.218], [8.342, 1.492, 15.716], [10.362, 2.192, 15.34], [3.0, 1.892, 19.863], [1.49, 1.815, 15.812], [1.727, 5.381, 14.304], [6.423, 0.353, 18.778], [3.146, 0.409, 18.249], [3.613, 4.576, 16.06], [7.432, 9.122, 13.758], [0.273, 7.702, 17.893]]}, "structure_after_r2SCAN": {"cell_angstrom": [10.5, 10.5, 29.0], "elements": "O O O Si O O Si O O Si Si Si O O Si Si O Si O Si O Si Si Si O O Si O Si O O O Si Si O O Si O O Si O O Si O O O O O O O O O O Si O Si Si O O Si O O O O O O O O Si O O O O O O O Hf Hf Hf Hf Hf Hf O Hf O Hf O O O O Hf O Hf O O O Hf O O Hf O O O O O O Hf Hf O O O O Hf Hf O O O O O O O O O O Hf O O O O O Hf Hf Hf Hf O Hf O Hf O O O O O Hf O O O O O Ti O Ti O O O Ti O Y O O Ti O Ti Y O Ti O", "tags": "10010000100000111011110111110010001010000100001011110011000110000111010121122221211111121222112222112211111121212121211121222121221122221212122111111111111111111111111", "positions_angstrom": [[9.285, 9.048, 13.076], [1.394, 6.51, 7.43], [8.62, 4.161, 5.172], [0.602, 6.607, 11.014], [8.257, 10.079, 8.712], [5.277, 7.773, 5.644], [3.845, 8.242, 6.212], [9.301, 0.424, 6.611], [5.059, 8.34, 10.183], [4.896, 7.31, 8.923], [1.675, 0.043, 8.798], [8.517, 4.153, 8.3], [9.757, 8.275, 7.344], [2.667, 0.768, 7.761], [8.34, 9.548, 10.252], [6.866, 1.75, 11.128], [5.422, 1.855, 11.899], [6.628, 7.547, 6.498], [4.288, 5.938, 9.632], [2.526, 0.086, 11.854], [3.933, 2.32, 9.816], [1.519, 6.07, 15.463], [4.367, 3.67, 6.215], [4.756, 8.321, 11.812], [9.885, 9.752, 10.72], [9.704, 5.999, 11.57], [8.283, 6.256, 10.773], [0.946, 7.932, 11.853], [2.022, 5.938, 6.047], [6.277, 7.185, 8.065], [8.04, 7.896, 10.442], [3.202, 4.806, 6.081], [3.911, 0.792, 6.75], [8.727, 9.536, 7.262], [6.517, 2.35, 9.622], [3.847, 7.892, 7.816], [10.547, 9.258, 12.133], [3.892, 2.138, 5.792], [4.679, 3.568, 7.804], [0.535, 7.675, 8.15], [0.061, 2.708, 6.341], [7.76, 2.796, 11.999], [7.195, 4.681, 5.843], [7.486, 8.92, 6.43], [1.434, 8.998, 8.394], [0.747, 5.16, 5.33], [8.477, 4.788, 14.133], [3.81, 9.864, 5.97], [0.114, 7.015, 9.532], [7.417, 0.194, 11.047], [6.068, 8.529, 12.706], [1.157, 10.312, 12.69], [7.202, 4.192, 7.381], [10.064, 4.243, 5.992], [7.134, 5.713, 11.802], [3.553, 5.658, 11.079], [5.148, 2.332, 8.733], [7.341, 6.294, 5.782], [0.371, 0.977, 8.597], [4.026, 2.514, 11.403], [2.224, 0.009, 10.282], [2.702, 7.331, 5.458], [9.688, 4.899, 7.443], [8.979, 2.593, 8.417], [5.714, 4.137, 5.365], [1.929, 5.678, 10.956], [3.887, 4.147, 11.755], [8.264, 5.145, 9.564], [9.943, 1.676, 7.465], [4.068, 6.832, 12.078], [5.21, 1.019, 7.746], [3.692, 9.513, 12.167], [10.544, 0.548, 23.758], [1.801, 4.513, 18.226], [10.674, 1.647, 19.551], [1.795, 2.941, 21.742], [3.547, 4.358, 22.224], [1.794, 1.696, 23.33], [8.8, 6.94, 23.333], [10.512, 5.469, 18.438], [7.047, 4.36, 22.223], [8.857, 2.737, 19.603], [7.149, 1.488, 20.007], [8.763, 7.937, 19.666], [3.135, 2.447, 14.671], [1.332, 8.788, 16.349], [8.867, 4.162, 18.183], [8.806, 8.19, 21.751], [2.694, 6.537, 16.498], [1.796, 5.469, 21.943], [10.547, 9.605, 22.236], [1.798, 8.19, 21.75], [1.909, 2.886, 19.5], [10.459, 6.758, 20.013], [10.55, 8.237, 23.713], [3.546, 8.239, 23.706], [8.796, 1.694, 23.328], [3.544, 2.991, 23.698], [2.659, -0.228, 15.901], [7.083, 5.407, 18.508], [10.545, 2.99, 23.704], [5.295, 0.22, 21.94], [10.421, 9.357, 20.106], [5.541, 9.323, 18.168], [7.969, 7.627, 14.972], [1.705, 9.686, 18.29], [5.222, 7.984, 19.598], [3.692, 5.372, 17.998], [5.298, 5.473, 21.935], [7.477, -0.098, 14.657], [7.044, 2.99, 23.694], [3.258, 6.882, 19.322], [3.544, 9.607, 22.232], [8.764, 6.062, 15.701], [3.551, 5.796, 23.752], [7.059, 4.054, 20.072], [8.798, 0.217, 21.944], [10.562, 4.08, 20.078], [5.616, 1.311, 18.098], [10.368, 10.09, 16.414], [3.546, 0.55, 23.754], [8.723, 6.625, 17.854], [1.794, 0.218, 21.945], [5.293, 2.946, 21.74], [7.045, 9.608, 22.232], [7.059, 5.285, 16.363], [7.048, 5.796, 23.751], [7.088, 6.832, 19.938], [8.802, 2.941, 21.742], [8.798, 5.47, 21.94], [10.271, 0.026, 18.443], [5.344, 2.663, 19.625], [5.294, 1.696, 23.324], [5.299, 6.943, 23.33], [10.546, 5.795, 23.756], [10.547, 4.356, 22.228], [6.974, 9.351, 20.168], [1.798, 6.942, 23.334], [5.384, 6.511, 18.146], [7.049, 8.238, 23.704], [3.568, 9.276, 20.07], [5.297, 8.195, 21.748], [7.043, 0.55, 23.752], [1.697, 8.1, 19.638], [5.546, 3.951, 17.969], [7.081, 2.538, 15.734], [2.892, 1.646, 12.134], [8.651, 1.341, 17.947], [3.71, 4.162, 19.894], [6.017, 3.836, 16.032], [8.546, 9.415, 18.292], [7.233, 4.311, 12.989], [5.642, 4.175, 14.029], [2.107, 1.913, 17.543], [0.843, 7.459, 14.918], [3.656, 4.091, 14.349], [10.687, 5.368, 16.188], [8.835, 1.237, 15.674], [10.814, 1.971, 15.206], [3.541, 1.656, 19.743], [1.914, 1.525, 15.759], [2.169, 5.154, 14.281], [6.99, 0.11, 18.716], [3.712, 0.165, 18.14], [4.096, 4.413, 16.057], [7.576, 8.93, 13.778], [0.761, 7.491, 17.854]]}, "run_times": ["melt and quench of 2 cells with the learned potential PET-MAD, 64 runs (167 atoms): 3,027 to 7,310 s each on 4 vCPUs (AMD EPYC, Intel Xeon).", "r²SCAN relaxation, 128 runs (167 atoms): 113 to 884 s each on 16 vCPUs (AMD EPYC, Intel Xeon).", "HSE06 single point, 4 runs (167 atoms): 478 to 940 s each on 16 vCPUs (AMD EPYC, Intel Xeon)."]}